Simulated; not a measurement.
{"formula": "Ge3N4", "space_group": "P6_3/m", "property": "point defect", "of": {"defect": "C on N's site", "site": ["N", "6h", 0.3306, 0.3028, 0.25]}, "method": {"name": "HSE06 supercell at one k-point, with the atoms held where r²SCAN left them after a search in PBEsol, and corrected for its size", "program": "VASP 6.6.1, with our DFT code for the band gap and the permittivities, and pydefect 0.10.1 for the correction", "known_error": "Only two deep acceptors' levels were checked, which were 0.06 and 0.13 eV deeper than measured."}, "notes": ["Only the nearest neighbours are listed, so longer bonds may be left out.", "The remaining notes are on the crystal's structure and ground state.", "The gap in r²SCAN is typically 20 to 30% too narrow, by our tests."], "caution": "Some of these results are doubtful; see the notes after them.", "values": {"host_band_gap_eV": 3.7, "stable_charges": [0, -1], "transition_levels": [{"charges": "0/-1", "above_valence_band_eV": 1.83, "below_conduction_band_eV": 1.87}]}, "structure": {"cell": {"a": 8.044, "c": 3.08}, "sites": [["Ge", "6h", 0.1714, 0.4063, 0.25], ["N", "2c", "1/3", "2/3", 0.25], ["N", "6h", 0.3306, 0.3028, 0.25]], "relaxed_in": "r²SCAN", "starting_structure": "a calculated one from the Materials Project"}, "ground_state": {"method": "r²SCAN", "program": "our DFT code", "energy_above_hull_meV_per_atom": 0, "magnetic_order": "none"}, "notes_on_the_results": {"notes": ["Charges from +1 to −1 were calculated, in a supercell of 84 atoms whose images lie 10.1 Å apart. There, at one mean-value k-point, away from Γ, VASP relaxed ten defect structures with PBEsol, and then, with r²SCAN, the best at each charge that the defect held. A relaxation stops, often at its first step in the second functional, once it is predicted to gain under 4 meV more in the first or 8 meV in the second, and that gain is counted. One that runs out of steps may have up to 50 meV left. The size correction (after Kumagai and Oba) uses a static permittivity of 9.2 to 9.4 by axis. Of two sites it is on the one that is lowest at a charge of −1, by 0.33 eV in PBEsol. Its other charges were started only there, and on another site its levels may differ.", "VASP then ran HSE06 on two of the defect's structures and on the perfect cell, with the atoms held. Those are the states that were stable in r²SCAN or might become so, and the hybrid hasn't tested any other charge. The valence-band top is the perfect cell's highest level, moved by r²SCAN's step from its k-point to the true top, and the gap of 3.7 eV is HSE06's by our DFT code.", "As the Fermi level rises through the gap, the defect's charge goes from 0 to −1. (0/−1) lies 1.83 eV above the valence-band top and 1.87 eV below the conduction-band bottom. No positive state was found to be stable in the gap.", "Counting from the valence-band top, the study from r²SCAN's energies, in the same gap, has (0/−1) at 1.89 eV.", "At a charge of −1, it has 3 Ge at 1.84 Å, where N had 3 Ge at 1.84 Å. At a charge of 0, with one unpaired electron and 73% of the atoms' spin on one C, it has 3 Ge at 1.89 Å, where N had 3 Ge at 1.84 Å.", "HSE06 often makes so wide a gap too narrow, by a few tenths of an eV or, in the widest, by over 2 eV, so levels may lie further from one edge or both than is given, and one just inside the true gap may be missed."]}, "run_times": {"this_property": ["Our DFT code, r²SCAN single point (14 atoms, 72 k-points): 7 s on 4 vCPUs (AMD EPYC).", "Our DFT code, HSE06 single point (14 atoms, 72 k-points): 19 s on 16 vCPUs (AMD EPYC).", "Our DFT code, r²SCAN single point with band energies (14 atoms, 160 k-points, bands at 4 k-points): 11 s on 4 vCPUs (AMD EPYC).", "Our DFT code, r²SCAN DFPT Γ-point phonons, permittivity and Born charges with their ground state (14 atoms, 144 k-points, further k-points of its own for the field's response): 40 s on 16 vCPUs (AMD EPYC).", "pydefect, finite-size charge corrections, 10 runs: 2 to 3 s each on 4 vCPUs (AMD EPYC), summing to 26 s.", "Its runs, timed or not, include those on the perfect crystal, and the semilocal search for the defect's structures."]}}